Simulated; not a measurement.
{"formula": "AgVS2", "space_group": "C2/m", "property": "magnetic ground state among collinear orders", "method": {"name": "r²SCAN", "program": "dft", "known_error": "On insulators without a U in our tests, it told rightly whether a magnet has a net moment or is an antiferromagnet in 124 of 135, missed measured ordered moments by 0.4 μB on average, and gave an order to 9 of 22 that really have none. Its competing phases and elements may have used any of our builds. Put on one zero, their energies agreed within 0.13 meV per atom in nine of ten, but about one magnetic run in fifty ended in another state."}, "notes": ["The moments are spins alone, and a site's is that within a sphere whose radius is about 0.4 of its atom's shortest bond.", "A label such as S1 counts that element's sites, in the structure's order."], "caution": "Some of these results are doubtful; see the notes after them.", "values": {"magnetic_order": "antiferromagnetic", "kind_of_order_is_decided_in_this_method": true, "net_moment_μB_per_formula_unit": 0.0, "site_moments_μB": {"V": [1.68, -1.68], "S1": [0.08, -0.08]}, "list_of_orders": [{"order": "spins opposed in all of the V–V pairs at 3.37 Å, none at 3.64 Å and 1/6 at 7.29 Å", "energy_meV_per_magnetic_atom": -32}, {"order": "spins opposed in all of the V–V pairs at 3.37 Å, none at 3.64 Å and 5/6 at 7.29 Å", "energy_meV_per_magnetic_atom": -32}, {"order": "spins opposed in all of the V–V pairs at 3.37 Å, all at 3.64 Å and 1/3 at 7.29 Å", "energy_meV_per_magnetic_atom": -25}, {"order": "parallel spins", "energy_meV_per_magnetic_atom": 0}, {"order": "the ground state's order (spins opposed in none of the V–V pairs at 3.37 Å, all at 3.64 Å and 1/6 at 7.29 Å)", "energy_meV_per_magnetic_atom": 29}]}, "structure": {"cell": {"a": 14.148, "b": 3.561, "c": 5.934, "beta": 100.73}, "sites": [["Ag", "4i", 0.0267, 0, 0.2567], ["V", "4i", 0.2493, 0, 0.2195], ["S", "4i", 0.1468, 0, 0.8624], ["S", "4i", 0.3412, 0, 0.6201]], "relaxed_in": "r²SCAN", "starting_structure": "a calculated one from the Alexandria database"}, "ground_state": {"method": "r²SCAN", "program": "dft", "energy_above_hull_meV_per_atom": 13}, "notes_on_the_results": {"notes": ["By their coarse meshes of k-points, the list's energies can be several meV off.", "The crystal's relaxation began in space group P-1 with 8 atoms in the primitive cell, and ended within 0.03 Å of the higher symmetry of space group C2/m.", "Another structure of this formula, one built by analogy in space group P6_3/mmc, lies 6 meV per atom below the crystal.", "Spins are parallel out to 3.56 Å, and opposed in all of the V–V pairs at 3.77 Å. The spins form (001) layers 2.6 to 3.3 Å apart, two up and two down.", "This is the lowest state found from 21 collinear starts. The list's distances and energies, per V, are from rougher runs with fewer k-points, on one structure from earlier in the search, far from the final one. With the two compared states relaxed and with the full k-points, this state lies 70 meV per V below parallel spins. The order that is lowest in the list was relaxed too, and ended clearly higher. The list leaves out further states, from +1.2 up.", "This order ends lower than in the list, after a relaxation that strains the crystal by up to 4.4% and shifts atoms by up to 0.11 Å.", "Without a U, the gap in r²SCAN of a compound with moments on an open d shell can be several times too narrow."]}}